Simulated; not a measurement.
{"formula": "Sc2RuSi2", "space_group": "C2/m", "property": "shifts of the vibrations at Γ with pressure", "method": {"name": "harmonic modes at Γ, from force constants by perturbation theory in r²SCAN, in cells with 2% less and more volume, with the shape and atoms relaxed", "program": "The DFT code, with our own scripts for the modes and their slopes", "known_error": "In our only test on a metal, Sb, the slope was nearly twice the measured one, while in 14 insulators without moments, half of 62 measured slopes, all under 10 cm⁻¹ per GPa, were met within 0.4."}, "notes": ["A Grüneisen parameter is −d ln ν/d ln V, and a slope is that times the frequency over the bulk modulus, both at zero pressure and 0 K.", "In our tests, two codes' Grüneisen parameters differed by up to 0.15 for lines above 170 cm⁻¹, and mostly by up to 0.4 for those from 90 to 150, and none under 90 was compared. For a line near 90 cm⁻¹ that pressure softens fast, they were −5.9 and −4.4.", "In our tests on 20 non-magnetic metals in r²SCAN, 1.5 times the k-points along each axis changed the highest line's Grüneisen parameter by 3% or less in 18, and by 10 and 14% in the other two.", "The cell's angles change too, so the axes' changes needn't add up to the volume's.", "The k-points can move a metal's low modes far: in our tests a denser mesh raised one by half in one metal, and made a large imaginary one real in another."], "caution": "Some of these results are doubtful; see the notes after them.", "structure": {"cell": {"a": 10.064, "b": 4.072, "c": 9.494, "beta": 118.15}, "sites": [["Sc", "4i", 0.0038, 0, 0.1759], ["Sc", "4i", 0.1824, 0, 0.6081], ["Ru", "4i", 0.27, 0, 0.129], ["Si", "4i", 0.36, 0, 0.9358], ["Si", "4i", 0.4889, 0, 0.622]], "relaxed_in": "r²SCAN", "starting_structure": "a calculated one from the Materials Project"}, "values": {"highest_mode_slope_cm-1_per_GPa": 3.9, "highest_mode_gruneisen_parameter": 1.19, "least_gruneisen_parameter_of_modes_from_50_cm-1": 0.7, "modes": [{"frequency_cm-1": 122, "symmetry": "Bu", "allowed_in": "infrared", "gruneisen_parameter": 0.8, "slope_cm-1_per_GPa": 0.8, "kinetic_energy_and_motion": "Sc 47%, Ru 32%, Si 21%"}, {"frequency_cm-1": 124, "symmetry": "Au", "allowed_in": "infrared", "gruneisen_parameter": 1.8, "slope_cm-1_per_GPa": 1.7, "kinetic_energy_and_motion": "Sc 48%, Ru 34%, Si 19%"}, {"frequency_cm-1": 155, "symmetry": "Bg", "allowed_in": "Raman", "gruneisen_parameter": 0.7, "slope_cm-1_per_GPa": 0.9, "kinetic_energy_and_motion": "Ru 77%"}, {"frequency_cm-1": 156, "symmetry": "Ag", "allowed_in": "Raman", "gruneisen_parameter": 1.6, "slope_cm-1_per_GPa": 1.9, "kinetic_energy_and_motion": "Sc 87%"}, {"frequency_cm-1": 167, "symmetry": "Ag", "allowed_in": "Raman", "gruneisen_parameter": 1.4, "slope_cm-1_per_GPa": 1.9, "kinetic_energy_and_motion": "Ru 75%"}, {"frequency_cm-1": 177, "symmetry": "Bg", "allowed_in": "Raman", "gruneisen_parameter": 2.33, "slope_cm-1_per_GPa": 3.2, "kinetic_energy_and_motion": "Sc 74%, Si 19%"}, {"frequency_cm-1": 184, "symmetry": "Bu", "allowed_in": "infrared", "gruneisen_parameter": 1.99, "slope_cm-1_per_GPa": 2.8, "kinetic_energy_and_motion": "Sc 88%"}, {"frequency_cm-1": 186, "symmetry": "Ag", "allowed_in": "Raman", "gruneisen_parameter": 1.01, "slope_cm-1_per_GPa": 1.5, "kinetic_energy_and_motion": "Sc 50%, Ru 39%"}, {"frequency_cm-1": 199, "symmetry": "Ag", "allowed_in": "Raman", "gruneisen_parameter": 1.42, "slope_cm-1_per_GPa": 2.2, "kinetic_energy_and_motion": "Sc 49%, Ru 47%"}, {"frequency_cm-1": 203, "symmetry": "Bu", "allowed_in": "infrared", "gruneisen_parameter": 1.71, "slope_cm-1_per_GPa": 2.7, "kinetic_energy_and_motion": "Sc 57%, Ru 34%"}, {"frequency_cm-1": 205, "symmetry": "Bg", "allowed_in": "Raman", "gruneisen_parameter": 1.46, "slope_cm-1_per_GPa": 2.3, "kinetic_energy_and_motion": "Sc 91%"}, {"frequency_cm-1": 207, "symmetry": "Au", "allowed_in": "infrared", "gruneisen_parameter": 1.83, "slope_cm-1_per_GPa": 3.0, "kinetic_energy_and_motion": "Sc 87%"}, {"frequency_cm-1": 213, "symmetry": "Ag", "allowed_in": "Raman", "gruneisen_parameter": 1.55, "slope_cm-1_per_GPa": 2.6, "kinetic_energy_and_motion": "Sc 75%, Ru 19%"}, {"frequency_cm-1": 214, "symmetry": "Bu", "allowed_in": "infrared", "gruneisen_parameter": 1.24, "slope_cm-1_per_GPa": 2.1, "kinetic_energy_and_motion": "Sc 80%"}, {"frequency_cm-1": 240, "symmetry": "Ag", "allowed_in": "Raman", "gruneisen_parameter": 1.54, "slope_cm-1_per_GPa": 2.9, "kinetic_energy_and_motion": "Sc 96%"}, {"frequency_cm-1": 262, "symmetry": "Bu", "allowed_in": "infrared", "gruneisen_parameter": 1.64, "slope_cm-1_per_GPa": 3.3, "kinetic_energy_and_motion": "Si 68%, Sc 31%"}, {"frequency_cm-1": 300, "symmetry": "Ag", "allowed_in": "Raman", "gruneisen_parameter": 1.41, "slope_cm-1_per_GPa": 3.3, "kinetic_energy_and_motion": "Si 81%; stretches Ru–Si"}, {"frequency_cm-1": 303, "symmetry": "Bg", "allowed_in": "Raman", "gruneisen_parameter": 1.44, "slope_cm-1_per_GPa": 3.4, "kinetic_energy_and_motion": "Si 73%, Sc 27%"}, {"frequency_cm-1": 304, "symmetry": "Bu", "allowed_in": "infrared", "gruneisen_parameter": 1.38, "slope_cm-1_per_GPa": 3.3, "kinetic_energy_and_motion": "Si 91%; stretches Ru–Si"}, {"frequency_cm-1": 309, "symmetry": "Au", "allowed_in": "infrared", "gruneisen_parameter": 1.53, "slope_cm-1_per_GPa": 3.7, "kinetic_energy_and_motion": "Si 74%, Sc 25%"}, {"frequency_cm-1": 324, "symmetry": "Bu", "allowed_in": "infrared", "gruneisen_parameter": 1.27, "slope_cm-1_per_GPa": 3.2, "kinetic_energy_and_motion": "Si 75%; stretches Ru–Si"}, {"frequency_cm-1": 341, "symmetry": "Bu", "allowed_in": "infrared", "gruneisen_parameter": 1.19, "slope_cm-1_per_GPa": 3.2, "kinetic_energy_and_motion": "Si 79%, Ru 16%; stretches Ru–Si"}, {"frequency_cm-1": 345, "symmetry": "Ag", "allowed_in": "Raman", "gruneisen_parameter": 1.07, "slope_cm-1_per_GPa": 2.9, "kinetic_energy_and_motion": "Si 83%; stretches Ru–Si"}, {"frequency_cm-1": 394, "symmetry": "Ag", "allowed_in": "Raman", "gruneisen_parameter": 1.81, "slope_cm-1_per_GPa": 5.5, "kinetic_energy_and_motion": "Si 95%; stretches Si–Si"}, {"frequency_cm-1": 404, "symmetry": "Ag", "allowed_in": "Raman", "gruneisen_parameter": 1.75, "slope_cm-1_per_GPa": 5.5, "kinetic_energy_and_motion": "Si 95%; stretches Si–Si and Ru–Si"}, {"frequency_cm-1": 416, "symmetry": "Au", "allowed_in": "infrared", "gruneisen_parameter": 1.34, "slope_cm-1_per_GPa": 4.3, "kinetic_energy_and_motion": "Si 82%, Ru 15%; stretches Ru–Si"}, {"frequency_cm-1": 421, "symmetry": "Bg", "allowed_in": "Raman", "gruneisen_parameter": 1.19, "slope_cm-1_per_GPa": 3.9, "kinetic_energy_and_motion": "Si 88%; stretches Ru–Si"}], "bulk_modulus_GPa": 129, "percent_change_of_axes_for_1_percent_of_volume": {"a": 0.39, "b": 0.29, "c": 0.35}}, "ground_state": {"method": "r²SCAN", "program": "dft", "energy_above_hull_meV_per_atom": 2, "magnetic_order": "none"}, "notes_on_the_results": {"notes": ["If it's really a metal, free electrons largely hide the infrared lines.", "A separate calculation of its harmonic spectrum, by frozen waves, found no imaginary mode at its own wavevectors."]}, "run_times": {"this_property": ["r²SCAN relaxation in a fixed cell, 7 runs (10 atoms, 540 k-points): from 13 s (4 steps) to 34 s (5 steps) on 16 vCPUs (AMD EPYC), summing to 2.5 min.", "r²SCAN DFPT Γ-point phonons with their ground state, 3 runs (10 atoms, 540 k-points): 22 to 30 min each on 16 vCPUs (AMD EPYC), summing to 75 min.", "Together these used 21 vCPU-hours."]}}